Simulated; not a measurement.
{"material": "amorphous SiO₂/largely crystalline HfO₂ with an oxide layer of Gd, at 10.9×10¹⁴ cations/cm²", "family": "thinner and thicker dipole layers between amorphous silica and largely crystalline hafnia", "design": {"dopant": "Gd", "codopant": null, "share": 50, "cations": 12}, "added_cations_1e14_per_cm2": {"Gd": 10.88}, "method": "Learned potentials made this structure. NEP89 quenched the two films, and PET-MAD relaxed them, and then, with every mass set to 25 u, melted the middle of the stack at 5000 K, held it at 3200 K for 4.5 ps, cooled it to 1400 K in 9 ps and then to 100 K, and relaxed it. r²SCAN in VASP at 420 eV (PAW, Γ point, dipole correction) then relaxed it for up to 12 steps, towards 0.12 eV/Å. Atoms tagged 0 stayed where the potentials put them, and those tagged 2 moved as one body. A threshold shift is the vacuum step of a blank, which is the same stack with a layer of HfO₂, less this stack's. The learned potential is poor for open 4f shells, so it melted Y in place of Gd, and only the DFT relaxation tells the two apart. There Gd is trivalent, with its 4f electrons held in the core, so their levels are left out of the gap. Our DFT code has no PAW file of Eu, Gd or Yb with 4f in the core, so VASP calculated these cells. The undoped ones are our DFT code's. The blank's layer has as many cations as this one. What HSE06 adds to the blank is taken from a blank with eight. No cell was tested for whether bonds still join the silica to the hafnia.", "check_against_measurements": "At this dose the method failed its check. With La, Al and Y, mean shifts from the blank were 0.37 V off, where predicting no shift gives 0.29, though the three came out in the measured order. From the stack with no layer, which wasn't the check's zero, they were 0.20 V off. The measured values were interpolated or scaled from other doses, and the other elements and quantities are unchecked at this one. Measured with Gd alone, in other stacks: about −0.35 V from a cap of unknown dose, though +0.11 V without the gate's silicon overlayer (Caraveo-Frescas et al., Applied Physics Letters, 2012).", "limits": "There is no silicon channel, gate metal or fixed charge, and the layer was put at the interface by hand. The potentials have no explicit long-range electrostatics. PET-MAD's energies favour large dipoles more than r²SCAN's do, so it probably exaggerates differences between layers. The slab's free faces can set its gap. The melt's height is fixed by an assumed volume for each oxide, which the added thickness mostly repeats.", "note": "This is one small glass. Its step scatters from glass to glass by 0.6 to 1.2 V, depending on the layer, so only the mean of many is a prediction. A state's shares are of its weight inside VASP's PAW spheres, and another division would give other shares.", "zero_of_the_shifts": "The blank only adds HfO₂ to HfO₂, which should shift nothing, yet its vacuum step lies 0.41 ± 0.05 V from that of the stack with no layer, for an unknown cause. So the zero of these shifts is unsure by about that much, and those from the blank were mostly more negative than the measured ones.", "threshold_shift_of_all_cells_V": {"mean": -0.701, "standard_error": 0.078, "cells": 128, "mean_from_the_stack_with_no_layer": -0.291}, "r2SCAN": {"vacuum_step_hafnia_less_silica_eV": -1.671, "slab_gap_eV": 3.987, "highest_filled_state_shares": {"O": 0.84, "Si": 0.0, "Hf": 0.01, "Gd": 0.15}, "lowest_empty_state_shares": {"O": 0.15, "Si": 0.0, "Hf": 0.85, "Gd": 0.0}, "threshold_shift_V": 0.603, "largest_force_left_eV_per_angstrom": 0.27, "dopants": {"Gd": {"effective_coordination_number": 5.23, "oxygen_bond_angstrom": 2.284, "share_of_its_oxygens_on_Si": 0.31, "share_of_its_oxygens_on_Hf": 0.54}}, "Si_O_Si_bridges": 43, "oxygens_on_one_Si": 10, "O_O_bonds": 0}, "HSE06_on_that_structure": {"slab_gap_eV": 5.092}, "structure_from_the_learned_potentials": {"cell_angstrom": [10.5, 10.5, 31.0], "elements": "O O Si O Si O Si O O O O Si O Si O O Si O O O O O O Si O O O O Si O O O Si Si Si O O Si O O Si O Si O O Si Si O O Si O Si Si O Si Si O O O O O O O O O O O Si O O Si Si O O Hf Hf O O O Hf Hf O O O O Hf Hf O Hf O Hf Hf O O O O O O O Hf Hf O O O O O O O O O Hf Hf O O O Hf Hf O O Hf O Hf O O O O Hf O Hf Hf O Hf Hf O O O O O Hf O Hf O O O O O O O O O O O O Gd O O O Gd Gd Gd Gd O Gd O Gd Gd Gd Gd O O Gd O Gd O", "tags": "000011001110110101010000001100001000010110110011101011110100011001001010111221221112122122212111212211112111122112121222212221112221122212121221111111111111111111111111111111", "positions_angstrom": [[2.664, 7.051, 7.64], [5.564, 3.476, 8.112], [6.219, 0.589, 7.142], [2.446, 10.055, 9.052], [4.45, 4.098, 12.154], [7.252, 9.901, 10.709], [6.163, 3.412, 6.611], [1.375, 8.033, 5.607], [9.766, 8.923, 11.933], [6.692, 6.54, 10.198], [0.077, 0.026, 9.977], [8.824, 4.387, 7.429], [5.074, 5.63, 12.13], [5.133, 1.501, 12.013], [7.292, 1.156, 8.254], [0.288, 6.578, 12.3], [5.41, 6.345, 6.118], [4.098, 7.017, 10.036], [6.736, 7.254, 5.808], [8.628, 1.615, 10.518], [0.376, 8.959, 7.859], [8.032, 5.595, 8.109], [9.531, 3.603, 8.669], [0.558, 3.048, 8.691], [3.46, 4.846, 8.69], [6.916, 9.828, 6.407], [3.562, 1.222, 12.194], [5.87, 1.523, 10.513], [0.179, 8.973, 6.26], [4.008, 6.889, 5.424], [3.392, 2.081, 8.712], [5.607, 4.732, 5.794], [0.061, 6.66, 13.892], [7.649, 8.38, 6.599], [3.836, 6.4, 8.567], [9.908, 4.815, 6.289], [5.872, 1.86, 6.145], [10.232, 1.377, 10.772], [5.21, 6.528, 7.716], [1.072, 8.104, 10.222], [9.473, 3.988, 14.853], [7.77, 8.082, 8.21], [5.355, 6.837, 11.055], [9.233, 6.936, 10.148], [9.162, 8.438, 5.962], [3.307, 0.58, 8.089], [7.936, 6.802, 9.19], [0.733, 0.234, 14.846], [8.26, 3.101, 14.336], [0.934, 4.253, 6.183], [3.142, 4.03, 13.125], [4.21, 3.451, 8.975], [7.274, 0.904, 9.943], [0.058, 1.244, 12.348], [0.994, 9.416, 9.272], [6.584, 9.442, 12.163], [0.987, 2.714, 5.562], [4.286, 3.63, 10.604], [1.383, 4.032, 7.712], [1.86, 5.415, 5.55], [4.829, 0.07, 7.838], [0.709, 2.627, 10.255], [1.298, 6.381, 14.855], [2.594, 0.757, 6.634], [7.766, 3.491, 6.63], [5.489, 2.954, 12.725], [0.278, 0.039, 5.754], [2.464, 6.873, 6.02], [5.55, 8.208, 11.896], [0.528, 1.597, 7.943], [10.305, 7.663, 11.146], [1.073, 1.298, 6.413], [4.878, 6.901, 21.851], [7.394, 8.774, 19.801], [8.789, 5.193, 21.506], [2.498, 8.692, 25.156], [1.027, 8.695, 23.762], [0.062, 10.069, 17.747], [8.998, 8.703, 23.555], [2.499, 1.69, 25.155], [8.769, 8.744, 21.451], [2.355, 7.011, 21.641], [8.363, 7.899, 16.763], [1.352, 10.443, 25.576], [8.64, 1.023, 16.498], [2.498, 5.188, 25.153], [10.415, 3.441, 24.04], [1.981, 5.296, 19.914], [7.752, 5.194, 25.14], [3.796, 6.941, 25.526], [5.161, 6.942, 24.05], [3.613, 1.672, 21.525], [3.795, 10.441, 25.531], [4.831, 3.466, 21.916], [2.645, 2.282, 15.686], [2.399, 3.215, 21.13], [8.998, 1.692, 23.558], [10.405, 1.648, 19.898], [1.03, 5.191, 23.757], [5.159, 10.442, 24.052], [3.471, 5.214, 21.374], [7.618, 6.859, 21.458], [4.823, 8.823, 20.115], [7.162, 5.491, 19.086], [3.744, 8.696, 23.57], [7.74, 3.499, 21.483], [10.167, 6.912, 21.832], [2.453, 0.581, 18.359], [4.772, 5.242, 19.817], [6.274, 8.694, 23.756], [5.162, 3.441, 24.049], [0.798, 3.594, 19.952], [10.223, 3.483, 21.865], [6.276, 1.69, 23.763], [9.895, 8.029, 14.489], [10.417, 6.943, 24.038], [3.382, 8.736, 21.485], [9.049, 6.946, 25.508], [6.606, 10.44, 25.574], [7.751, 8.694, 25.141], [9.002, 5.194, 23.555], [6.045, 7.072, 20.108], [1.351, 3.442, 25.576], [9.047, 10.445, 25.518], [3.748, 1.689, 23.569], [4.896, 0.003, 21.955], [0.973, 10.345, 19.645], [9.863, 5.139, 19.764], [7.753, 1.691, 25.146], [10.413, 10.445, 24.043], [3.796, 3.438, 25.525], [6.167, 0.028, 20.194], [8.898, 1.625, 21.384], [6.276, 5.194, 23.755], [6.607, 3.446, 25.571], [1.354, 6.94, 25.571], [0.36, 6.911, 18.017], [9.046, 3.444, 25.511], [0.879, 7.006, 20.033], [3.748, 5.188, 23.569], [5.44, 5.401, 17.532], [1.03, 1.694, 23.761], [6.608, 6.944, 25.569], [10.134, 10.436, 21.899], [7.565, 1.514, 19.75], [5.916, 0.288, 12.786], [6.003, 10.324, 18.092], [0.476, 3.434, 14.622], [5.782, 3.295, 17.745], [2.895, 8.566, 16.389], [2.204, 8.563, 19.601], [7.621, 10.453, 21.7], [6.812, 5.574, 16.106], [7.697, 7.217, 14.888], [10.092, 8.756, 19.942], [3.719, 4.748, 16.822], [9.322, 5.58, 14.297], [8.217, 9.791, 17.837], [0.482, 1.472, 16.669], [7.382, 2.69, 16.259], [3.467, 2.516, 17.715], [9.222, 4.042, 16.517], [8.928, 5.891, 17.79], [7.49, 8.949, 13.437], [6.183, 3.391, 20.013], [1.947, 1.72, 13.538], [2.443, 4.535, 15.134], [0.889, 8.35, 16.39], [2.361, 0.057, 21.261], [5.328, 7.294, 18.119], [9.537, 10.148, 13.586], [1.368, 3.118, 18.101], [4.003, 9.175, 17.999], [4.742, 1.647, 19.866]]}, "structure_after_r2SCAN": {"cell_angstrom": [10.5, 10.5, 31.0], "elements": "O O Si O Si O Si O O O O Si O Si O O Si O O O O O O Si O O O O Si O O O Si Si Si O O Si O O Si O Si O O Si Si O O Si O Si Si O Si Si O O O O O O O O O O O Si O O Si Si O O Hf Hf O O O Hf Hf O O O O Hf Hf O Hf O Hf Hf O O O O O O O Hf Hf O O O O O O O O O Hf Hf O O O Hf Hf O O Hf O Hf O O O O Hf O Hf Hf O Hf Hf O O O O O Hf O Hf O O O O O O O O O O O O Gd O O O Gd Gd Gd Gd O Gd O Gd Gd Gd Gd O O Gd O Gd O", "tags": "000011001110110101010000001100001000010110110011101011110100011001001010111221221112122122212111212211112111122112121222212221112221122212121221111111111111111111111111111111", "positions_angstrom": [[2.664, 7.051, 7.64], [5.564, 3.476, 8.112], [6.219, 0.589, 7.142], [2.446, 10.055, 9.052], [4.523, 4.143, 12.119], [7.287, 9.937, 10.651], [6.163, 3.412, 6.611], [1.375, 8.033, 5.607], [9.742, 8.754, 11.827], [6.744, 6.608, 10.232], [0.09, -0.012, 9.958], [8.824, 4.387, 7.429], [5.127, 5.683, 12.11], [5.326, 1.578, 11.948], [7.292, 1.156, 8.254], [0.369, 6.38, 12.067], [5.41, 6.345, 6.118], [4.121, 7.04, 10.023], [6.736, 7.254, 5.808], [8.725, 1.632, 10.477], [0.376, 8.959, 7.859], [8.032, 5.595, 8.109], [9.531, 3.603, 8.669], [0.558, 3.048, 8.691], [3.46, 4.846, 8.69], [6.916, 9.828, 6.407], [3.792, 1.168, 11.942], [6.048, 1.658, 10.483], [0.179, 8.973, 6.26], [4.008, 6.889, 5.424], [3.392, 2.081, 8.712], [5.607, 4.732, 5.794], [0.323, 6.482, 13.664], [7.649, 8.38, 6.599], [3.836, 6.4, 8.567], [9.908, 4.815, 6.289], [5.872, 1.86, 6.145], [10.307, 1.356, 10.74], [5.21, 6.528, 7.716], [1.148, 8.062, 10.17], [9.676, 3.681, 14.554], [7.77, 8.082, 8.21], [5.378, 6.912, 11.046], [9.323, 6.832, 10.004], [9.162, 8.438, 5.962], [3.307, 0.58, 8.089], [7.952, 6.799, 9.169], [1.14, -0.056, 14.586], [8.488, 2.892, 13.86], [0.934, 4.253, 6.183], [3.192, 3.978, 13.02], [4.21, 3.451, 8.975], [7.374, 0.934, 9.906], [0.177, 1.171, 12.289], [1.015, 9.389, 9.259], [6.654, 9.5, 12.121], [0.987, 2.714, 5.562], [4.372, 3.655, 10.583], [1.383, 4.032, 7.712], [1.86, 5.415, 5.55], [4.829, 0.07, 7.838], [0.77, 2.621, 10.24], [1.677, 6.338, 14.476], [2.594, 0.757, 6.634], [7.766, 3.491, 6.63], [5.586, 3.021, 12.716], [0.278, 0.039, 5.754], [2.464, 6.873, 6.02], [5.565, 8.306, 11.857], [0.528, 1.597, 7.943], [10.358, 7.552, 11.021], [1.073, 1.298, 6.413], [5.335, 6.813, 21.262], [7.788, 8.664, 19.287], [9.263, 5.128, 20.926], [2.977, 8.616, 24.545], [1.506, 8.62, 23.151], [0.445, 9.94, 17.34], [9.477, 8.628, 22.944], [2.979, 1.615, 24.544], [9.181, 8.615, 20.885], [2.823, 6.932, 21.059], [8.576, 7.606, 16.364], [1.831, 10.368, 24.965], [8.953, 0.54, 15.656], [2.978, 5.113, 24.542], [10.894, 3.366, 23.429], [2.398, 5.214, 19.417], [8.231, 5.118, 24.529], [4.276, 6.865, 24.914], [5.641, 6.867, 23.439], [4.079, 1.549, 20.933], [4.275, 10.366, 24.92], [5.257, 3.371, 21.332], [3.006, 2.075, 15.388], [2.95, 3.008, 20.216], [9.478, 1.617, 22.947], [10.818, 1.609, 19.259], [1.51, 5.115, 23.146], [5.639, 10.367, 23.441], [3.931, 5.143, 20.788], [8.068, 6.754, 20.878], [5.274, 8.739, 19.555], [7.581, 5.394, 18.521], [4.223, 8.621, 22.958], [8.261, 3.407, 20.916], [10.623, 6.816, 21.26], [2.724, 0.59, 17.939], [5.205, 5.16, 19.265], [6.753, 8.618, 23.145], [5.642, 3.366, 23.438], [1.222, 3.531, 19.35], [10.748, 3.413, 21.273], [6.755, 1.615, 23.152], [10.136, 7.844, 14.237], [10.896, 6.867, 23.427], [3.83, 8.635, 20.904], [9.528, 6.87, 24.897], [7.085, 10.365, 24.963], [8.23, 8.618, 24.53], [9.481, 5.119, 22.944], [6.481, 6.975, 19.521], [1.831, 3.367, 24.965], [9.526, 10.37, 24.907], [4.227, 1.614, 22.958], [5.395, -0.069, 21.371], [1.341, 10.242, 19.22], [10.302, 5.07, 19.193], [8.233, 1.616, 24.534], [10.893, 10.37, 23.432], [4.275, 3.362, 24.914], [6.642, -0.069, 19.634], [9.358, 1.551, 20.78], [6.755, 5.118, 23.144], [7.086, 3.37, 24.96], [1.833, 6.864, 24.96], [0.811, 6.795, 17.451], [9.526, 3.368, 24.9], [1.31, 6.923, 19.426], [4.227, 5.113, 22.958], [5.856, 5.263, 17.009], [1.509, 1.618, 23.149], [7.087, 6.869, 24.958], [10.64, 10.372, 21.242], [8.028, 1.414, 19.187], [6.127, 0.408, 12.785], [6.484, 10.283, 17.508], [0.686, 3.128, 14.415], [6.181, 3.166, 17.22], [3.443, 8.476, 15.789], [2.602, 8.506, 19.052], [8.116, 10.37, 21.124], [7.065, 5.357, 15.5], [7.905, 7.039, 14.42], [10.469, 8.609, 19.391], [4.079, 4.641, 16.517], [9.695, 5.346, 14.233], [8.682, 9.524, 17.312], [0.85, 1.379, 16.336], [7.512, 2.165, 15.676], [3.864, 2.454, 17.389], [9.341, 3.558, 16.182], [9.373, 5.641, 17.163], [7.573, 8.967, 13.349], [6.656, 3.294, 19.456], [2.201, 1.587, 13.297], [2.537, 4.395, 15.097], [1.398, 8.371, 15.834], [2.836, -0.052, 20.743], [5.734, 7.184, 17.577], [9.693, 10.093, 13.525], [1.678, 3.281, 17.43], [4.491, 9.118, 17.43], [5.22, 1.489, 19.292]]}, "run_times": ["melt and quench of 2 cells with the learned potential PET-MAD, 64 runs (174 atoms): 2,160 to 6,438 s each on 4 vCPUs (AMD EPYC, Intel Xeon).", "r²SCAN relaxation in VASP, 128 runs (174 atoms): 1,332 to 7,507 s each on 16 vCPUs (AMD EPYC, Intel Xeon).", "HSE06 single point in VASP, 4 runs (174 atoms): 1,498 to 1,744 s each on 16 vCPUs (AMD EPYC)."]}